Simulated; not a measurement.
{"formula": "Cu2HfSeS2", "space_group": "C2/m", "property": "Bader charges", "method": {"name": "r²SCAN, with Bader's analysis of the density", "program": "our DFT code", "known_error": "In our tests on over 100 crystals, our DFT code's and VASP's mean charges of an element differed by 0.01 e in the median, and by about 0.3 e at most, in perchlorates, where our DFT code's match a calculation with all the electrons."}, "notes": ["Sites are numbered by element in the order of the structure's list, and are given only where an element's atoms differ by 0.05 e or more.", "A Bader charge is not an oxidation state: in a salt it's usually smaller, and in an alloy it also counts how the atoms share the space.", "Our own script averages the atoms' charges, and gives any maximum of the density on a bond between two like atoms of a non-metal or metalloid to those atoms.", "The values leave out spin–orbit coupling.", "The remaining notes are on the crystal's structure and ground state.", "r²SCAN puts Cu's and Ag's filled d levels too high, so such a compound's gap is typically 0.6 to 1.1 eV too narrow, and can close."], "structure": {"cell": {"a": 18.426, "b": 3.763, "c": 6.621, "beta": 94.85}, "sites": [["Cu", "4i", 0.0403, 0, 0.1673], ["Cu", "4i", 0.2936, 0, 0.5368], ["Hf", "4i", 0.3493, 0, 0.951], ["Se", "4i", 0.4201, 0, 0.6309], ["S", "4i", 0.0885, 0, 0.8545], ["S", "4i", 0.2437, 0, 0.215]], "relaxed_in": "r²SCAN", "starting_structure": "a calculated one from the Open Quantum Materials Database"}, "values": {"mean_charges_e": {"Cu": 0.4, "Hf": 2.11, "Se": -0.74, "S": -1.08}, "charges_of_unlike_sites_e": {"S1": -1.04, "S2": -1.12}, "mean_basin_volumes_Å3": {"Cu": 13.4, "Hf": 12.6, "Se": 27.1, "S": 23.9}}, "ground_state": {"method": "r²SCAN", "program": "our DFT code", "energy_above_hull_meV_per_atom": 24, "magnetic_order": "none"}, "run_times": {"this_property": ["Our DFT code, r²SCAN single point with Bader charges (12 atoms, 160 k-points): 38 s on 4 vCPUs (AMD EPYC)."]}}